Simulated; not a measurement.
{"formula": "C8H6S2", "space_group": "P2_1/c", "property": "Bader charges", "method": {"name": "r²SCAN+rVV10, with Bader's analysis of the density", "program": "our DFT code", "known_error": "In our tests on over 100 crystals, our DFT code's and VASP's mean charges of an element differed by 0.01 e in the median, and by about 0.3 e at most, in perchlorates, where our DFT code's match a calculation with all the electrons."}, "notes": ["Sites are numbered by element in the order of the structure's list, and are given only where an element's atoms differ by 0.05 e or more.", "A Bader charge is not an oxidation state: in a salt it's usually smaller, and in an alloy it also counts how the atoms share the space.", "Our own script averages the atoms' charges, and gives any maximum of the density on a bond between two like atoms of a non-metal or metalloid to those atoms.", "The remaining notes are on the crystal's structure and ground state.", "In a crystal of molecules, the gap in r²SCAN+rVV10 was typically 35 to 45% narrower than by G₀W₀ in our tests."], "structure": {"cell": {"a": 7.493, "b": 5.697, "c": 8.933, "beta": 105.48}, "sites": [["C", "4e", 0.0743, 0.0196, 0.0687], ["C", "4e", 0.1008, 0.2052, 0.1713], ["C", "4e", 0.2627, 0.1823, 0.2955], ["C", "4e", 0.3592, 0.5191, 0.7863], ["H", "4e", 0.0068, 0.147, 0.6574], ["H", "4e", 0.3066, 0.1891, 0.8873], ["H", "4e", 0.4869, 0.5819, 0.8633], ["S", "4e", 0.2527, 0.6817, 0.626]], "relaxed_in": "r²SCAN+rVV10", "starting_structure": "a measured one from the Crystallography Open Database"}, "values": {"mean_charges_e": {"C": -0.13, "H": 0.09, "S": 0.25}, "charges_of_unlike_sites_e": {"C1": -0.21, "C2": -0.01, "C3": -0.01, "C4": -0.29}, "mean_basin_volumes_Å3": {"C": 11.5, "H": 6.5, "S": 25.9}}, "ground_state": {"method": "r²SCAN+rVV10", "program": "our DFT code", "energy_above_hull_meV_per_atom": 193, "magnetic_order": "none"}, "run_times": {"this_property": ["Our DFT code, r²SCAN+rVV10 single point with Bader charges (32 atoms, 120 k-points): 13 s on 16 vCPUs (AMD EPYC)."]}}